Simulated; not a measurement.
{"reaction": "Zn(iBu)2 → Zn(iBu) + iBu", "what": "Loss of iBu from diisobutylzinc as a radical, in the gas", "ligands": {"iBu": "isobutyl"}, "about": "Each species is calculated as one uncharged molecule in vacuum, in its lowest form found, whatever its form in a real solid, liquid or vapour. Molecules are chosen to fill series, and some have never been made.", "series": ["Loss of iBu from M(iBu)2 as a radical, in the gas", "Loss of X from ZnX2 as a radical, in the gas", "Loss of iBu from Zn(iBu)Z as a radical, in the gas"], "method": {"program": "The DFT code, in Gaussian basis sets, with all electrons and scalar relativity (X2C).", "structures": "Shapes, conformers and spins were searched with the learned potential OrbMol-v2. The lowest few of each spin were then relaxed in PBE0-D3(BJ), which also gave the harmonic vibrations. That used x2c-TZVPPall on C and H, and the energies' basis on other atoms.", "energies": "Single points on those structures, each with a search for lower electronic states, in x2c-TZVPPall (quadruple zeta from K on) with added diffuse functions, and with no counterpoise correction. Open shells are unrestricted, and so is a singlet where that lowers it. Each species has the spin that is lowest in ωB97M-V, which is the main method. ωB97M(2) is a double hybrid.", "CCSD(T)": "On restricted Hartree–Fock orbitals, in x2c-TZVPPall, plus MP2's change on going to x2c-QZVPPall with added diffuse functions. Hf to Hg instead have cc-pwCVTZ-PP and cc-pwCVQZ-PP, with core potentials. The valence is correlated, with any shells just under it, and the rest is frozen. It isn't extrapolated to a complete basis.", "thermal_terms": "An ideal gas at 1 bar, of rigid rotors with PBE0-D3(BJ)'s unscaled harmonic vibrations. The entropy of modes under about 100 cm⁻¹ is damped by Grimme's formula. Only one conformer counts, so entropies and free energies of floppy molecules are rough. All the methods share these terms, and the spin–orbit shift.", "charges_and_bond_orders": "Intrinsic charges and spin populations come from the DFT code's own form of intrinsic atomic orbitals, and bond orders are Wiberg–Mayer indices in similar orbitals.", "spin_orbit_coupling": "Only degenerate radicals' first-order lowering is counted, from their PBE0 orbitals, or for a free atom from the DFT code's built-in PBE atom."}, "check_against_measurements": "Bonds like this one missed the check: ωB97M-V puts the first bonds of ZnEt2, CdMe2 and HgMe2 15 to 26% over their measured values, and CCSD(T) is high too. On 36 measured main-group bond enthalpies (nearly all to H, halogens or alkyls, and none of them to Ga or In), ωB97M-V is off by a mean of 10 kJ/mol (3.1%), and passes the marks that were set beforehand.", "check_of_the_search": "Of 139 random reactions that were searched again, with 2.5 times the effort and other random starts, 0 of 263 species and 2 of 32 saddles came out over 4 kJ/mol lower. The largest fall in a barrier was 41 kJ/mol (13%). The reaction enthalpies moved by a mean of 0.1 kJ/mol (0.04%). That leaves out 1 whose repeat hadn't ended.", "products_less_reactants": {"enthalpy_at_298_K_kJ_per_mol": {"ωB97M-V": 290.6, "PBE0-D3(BJ)": 274.7, "r²SCAN-D4": 265.3, "ωB97M(2)": 297.8, "CCSD(T)": 305.3}, "agreement": "The 5 values agree on its sign. They span 40 kJ/mol, or 14% of ωB97M-V's.", "its_parts_kJ_per_mol": {"ωB97M-V electronic energy": 302.4, "spin–orbit shift": 0.0, "PBE0-D3(BJ) zero-point energy": -13.8, "heating to 298 K": 2.0}, "PBE0-D3(BJ)_entropy_at_298_K_J_per_mol_K": 201, "ωB97M-V_Gibbs_energy_at_1_bar_kJ_per_mol": {"298 K": 231, "500 K": 187, "700 K": 143}, "D3(BJ)_dispersion's_part_of_PBE0's_value_kJ_per_mol": 13.4}, "the_broken_bond_in_PBE0-D3(BJ)": {"ligand": "iBu", "distances_Å": {"Zn–C": 1.947}, "bond_order": 0.54, "relaxed_force_constant_N_per_m": 211, "ligand's_intrinsic_charge_e": -0.57, "ligand's_Bader_charge_e": -0.4, "electronic_energy_to_part_the_unrelaxed_fragments_kJ_per_mol": 328, "their_relaxation_afterwards_kJ_per_mol": {"the rest": -5, "the ligand": -37}}, "ceilings_on_the_rate": {"method": "A rough ceiling, as no path was searched: the equilibrium constant, times the rate at which the two products would rejoin if every collision of hard spheres 5 Å across did so, and at most kT/h. A barrier to rejoining, a change of spin or the need to line up makes the real rate lower, perhaps by powers of ten. It's the forward rate alone, in the high-pressure limit, so a small molecule at a reactor's pressure can be far slower, and a surface far faster. The rates aren't checked against measurements, and an error of 10 kJ/mol changes one 8-fold at 300 °C. The methods share their entropies, whose error can be tenfold too, and isn't in the spread.", "200 °C": {"log10_of_the_rate_per_s": {"ωB97M-V": -11.5, "PBE0-D3(BJ)": -9.8, "r²SCAN-D4": -8.7, "ωB97M(2)": -12.3, "CCSD(T)": -13.1}, "spread_across_methods_in_powers_of_ten": 4.4, "in_ωB97M-V": {"set_by": "the products' parting", "ΔH_kJ_per_mol": 290, "log10_of_the_prefactor_of_exp(−ΔH/RT)_per_s": 20.5}}, "300 °C": {"log10_of_the_rate_per_s": {"ωB97M-V": -5.9, "PBE0-D3(BJ)": -4.4, "r²SCAN-D4": -3.5, "ωB97M(2)": -6.5, "CCSD(T)": -7.2}, "spread_across_methods_in_powers_of_ten": 3.6, "in_ωB97M-V": {"set_by": "the products' parting", "ΔH_kJ_per_mol": 289, "log10_of_the_prefactor_of_exp(−ΔH/RT)_per_s": 20.5}}, "400 °C": {"log10_of_the_rate_per_s": {"ωB97M-V": -1.9, "PBE0-D3(BJ)": -0.6, "r²SCAN-D4": 0.1, "ωB97M(2)": -2.4, "CCSD(T)": -3.0}, "spread_across_methods_in_powers_of_ten": 3.1, "in_ωB97M-V": {"set_by": "the products' parting", "ΔH_kJ_per_mol": 288, "log10_of_the_prefactor_of_exp(−ΔH/RT)_per_s": 20.5}}}, "species": [{"species": "Zn(iBu)2", "name": "diisobutylzinc", "formula": "C8H18Zn", "spin": "singlet", "starts_relaxed": {"by the learned potential": 32, "by DFT, until clearly higher": 3}, "in_PBE0-D3(BJ)": {"bonds_to_the_centre": [{"ligand": "iBu", "count": 2, "distances_Å": {"Zn–C": 1.947}, "bond_order": 0.54, "relaxed_force_constant_N_per_m": 211, "ligand's_intrinsic_charge_e": -0.57}], "angles_degrees": {"C–Zn–C": [180]}, "centre's_charge_e": {"intrinsic": 1.14, "Bader": 0.8}, "dipole_moment_D": 0.21, "highest_filled_level_eV": -6.5, "orbital_gap_eV": 6.26, "zero_point_energy_kJ_per_mol": 634.8, "entropy_at_298_K_J_per_mol_K": 465, "strongest_harmonic_infrared_bands_[cm⁻¹,km/mol]": [[2988, 39], [3022, 184], [3065, 40], [3092, 225], [3115, 111]], "atoms_Å": "Zn 0.000 0.000 0.000; C -1.123 -2.654 1.670; C -1.422 -1.268 2.222; C -0.344 -0.842 3.208; C -1.587 -0.244 1.100; H -1.067 -3.401 2.465; H -0.161 -2.663 1.145; H -1.889 -2.973 0.960; H -2.367 -1.335 2.779; H 0.635 -0.801 2.718; H -0.549 0.150 3.617; H -0.262 -1.541 4.044; H -2.414 -0.540 0.444; H -1.870 0.728 1.520; C 1.707 -2.127 -1.907; C 2.459 -0.986 -1.240; C 3.010 -1.425 0.109; C 1.581 0.258 -1.106; H 0.860 -2.447 -1.289; H 2.348 -2.999 -2.059; H 1.310 -1.826 -2.879; H 3.318 -0.742 -1.880; H 3.688 -2.275 0.010; H 3.553 -0.614 0.600; H 2.198 -1.731 0.778; H 1.260 0.597 -2.098; H 2.165 1.083 -0.681"}}, {"species": "Zn(iBu)", "name": "isobutylzinc", "formula": "C4H9Zn", "spin": "doublet", "⟨S²⟩_in_ωB97M-V": 0.758, "starts_relaxed": {"by the learned potential": 24, "by DFT, until clearly higher": 2}, "in_PBE0-D3(BJ)": {"bonds_to_the_centre": [{"ligand": "iBu", "count": 1, "distances_Å": {"Zn–C": 2.047}, "bond_order": 0.61, "relaxed_force_constant_N_per_m": 104, "ligand's_intrinsic_charge_e": -0.52}], "centre's_charge_e": {"intrinsic": 0.52, "Bader": 0.29}, "centre's_intrinsic_spin_population": 0.51, "dipole_moment_D": 0.87, "highest_filled_level_eV": -4.89, "orbital_gap_eV": 2.9, "zero_point_energy_kJ_per_mol": 314.7, "entropy_at_298_K_J_per_mol_K": 353, "strongest_harmonic_infrared_bands_[cm⁻¹,km/mol]": [[1139, 28], [1321, 35], [3024, 37], [3097, 80], [3119, 57]], "atoms_Å": "Zn 0.000 0.000 0.000; C 1.201 2.150 -2.321; C 0.083 1.206 -2.738; C 0.650 -0.081 -3.320; C -0.878 0.932 -1.597; H 1.845 2.404 -3.166; H 0.803 3.080 -1.907; H 1.830 1.687 -1.553; H -0.483 1.705 -3.540; H -0.146 -0.763 -3.628; H 1.264 -0.601 -2.577; H 1.281 0.118 -4.189; H -1.697 0.269 -1.894; H -1.307 1.850 -1.186"}}, {"species": "iBu", "name": "isobutyl radical", "formula": "C4H9", "smiles": "[CH2]C(C)C", "spin": "doublet", "⟨S²⟩_in_ωB97M-V": 0.753}], "run_times": ["search over shapes, conformers and spins, with the learned potential OrbMol-v2, 3 runs (13 to 27 atoms): 25 to 129 s each on 4 vCPUs (AMD EPYC).", "PBE0-D3(BJ) relaxations and vibrations, in the DFT code (27 atoms): 272 s on 16 vCPUs (AMD EPYC).", "single points in four functionals, with PBE0's charges and bond orders, in the DFT code (27 atoms): 135 s on 16 vCPUs (AMD EPYC).", "PBE0-D3(BJ) relaxations and vibrations, in the DFT code, 2 runs (13 to 14 atoms): 43 to 256 s each on 4 vCPUs (AMD EPYC).", "single points in four functionals, with PBE0's charges and bond orders, in the DFT code, 2 runs (13 to 14 atoms): 35 to 104 s each on 4 vCPUs (AMD EPYC).", "CCSD(T) in a triple-zeta basis, and MP2 in a quadruple-zeta one, in the DFT code (27 atoms): 32 s on one H200.", "CCSD(T) in a triple-zeta basis, and MP2 in a quadruple-zeta one, in the DFT code (14 atoms): 571 s on 16 vCPUs (AMD EPYC).", "CCSD(T) in a triple-zeta basis, and MP2 in a quadruple-zeta one, in the DFT code (13 atoms): 80 s on 8 vCPUs (AMD EPYC).", "PBE0-D3(BJ) single points of the two unrelaxed fragments, in the DFT code (14 atoms): 9 s on 8 vCPUs (AMD EPYC)."]}